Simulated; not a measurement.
{"compound": "Mg(C9H15BN)2", "formula": "C18H30B2MgN2", "g_per_mol": 320.4, "ligands_with_charges_guessed_from_their_bond_lengths": {"C9H15BN": "CC1=CB(N(C)C)C=C(C)[CH-]1, bound by 1 B and 5 C"}, "crystal": "The start is a measured structure (at 193 K, Xiaolai Zheng et al., 2000, doi:10.1021/ic000575x; COD 4321661). As it's used here, it's in P2_1/c and is made of molecules, with 2 C18H30B2MgN2 in a primitive cell.", "method": "Plane-wave PAW DFT in VASP 6.6.1, at 520 eV, without spin–orbit coupling. rev-vdW-DF2 relaxed the crystal, with its cell and in its starting symmetry unless a mode at Γ proved clearly unstable, and the free molecule. r²SCAN-D4, r²SCAN+rVV10 and, in all but the dearest crystals, PBE0-D4 are single points on those structures. The compound is taken to stay this crystal and to evaporate whole: melting, other crystal forms, the loss of a ligand and decomposition weren't calculated, so a value doesn't show that it can be sublimed. Each molecule is in a cube that keeps it over 9 Å from its images, with a dipole correction. The crystal's k-mesh is 2×2×2 for its energies, in a primitive cell of 7.9×10.7×11.6 Å, and repeats over at least 10.5 Å for its relaxation. PBE0's exact exchange is cut off at 7 Å in both phases. No larger or smaller molecule was tried in the vapour. Every method shares rev-vdW-DF2's harmonic vibrations. The crystal has no thermal expansion or disorder, which overstates the entropy of sublimation and the pressure. The gas is ideal, with one conformer and any mirror image. Above its melting point the real pressure is the liquid's, which is lower. The vibrations come from finite differences, of 0.007 Å in the gas and 0.007 Å in the crystal, in a cell of 212 atoms at one k-point, with Phonopy and no dipole–dipole correction. Imaginary modes count as real, and none as under 8 cm⁻¹. By our own approximation, each group that can turn has a weak further spring, so that its entropy tends to a free rotor's and doesn't grow without limit.", "known_errors": ["In a check against measurements, rev-vdW-DF2 met our marks for enthalpies and temperatures, but missed our mark for changes between like compounds. They're mostly halides, carbonyls, cyclopentadienyls and β-diketonates, with no amide or alkoxide. Some vibrations, single points and gases' shapes were redone after its first scores.", "On 69 measured crystals the enthalpy's mean error was 13% in rev-vdW-DF2, 13% in r²SCAN-D4, 19% in r²SCAN+rVV10 and 11% in PBE0-D4, with biases of +8%, +3%, +17% and +3%. Part of that is the measurements', as two of one compound differ by 13% on average, in the 39 that have several. In rev-vdW-DF2 the change between 92 like pairs was off by 14 kJ/mol (81% of its mean size), with the right sign in 40 of the 53 changes of 10 kJ/mol or more.", "On 29, the kelvins at which a measured pressure is reached were off by 8%, 12%, 8% and 12%, in that order of methods, and the pressures by a mean 1.0, 1.6, 1.0 and 1.7 powers of ten. For the 16 metal-organics, hypothetical packings included, log10 of the calculated pressure over the measured one averaged +1.2, +1.9, +0.1 and +2.4, and 9 M(acac)3's entropies of sublimation were 12 to 20% too high, which r²SCAN+rVV10's high enthalpies offset.", "Hypothetical packings were off by 24% in 25 enthalpies and 15% in 6 temperatures, in rev-vdW-DF2. The worst temperature, ZrBr4's, was off by -44%.", "A second DFT program, our DFT code, repeated 44 early crystals' static energies on the same structures. It differed by a mean 1.5% in r²SCAN+rVV10, but was always lower in rev-vdW-DF2: by 4 to 7% for compounds with carbon, and by up to 18% for halides.", "In small crystals, 680 eV (six tested) or finer grids (five) moved the static energies by 0.6% at most. Another 3 Å on the least vacuum and the mesh's least repeat (eleven) moved them by up to 0.3%, or 2% in SbI3. A larger cell for the vibrations moved six crystals' entropies by up to 1.6%, and their lowest optical modes by up to 7%, but in 39 whose first cell had forces of over 0.04 eV/Å it moved the entropy by up to 6%, and in 17 of those a low mode by 10 to 58%. ", "For a random 30 early molecules of over 35 atoms, a longer search of the gas's shapes, from another seed, gained at most 0.6 kJ/mol (0.3% of the static energy). "], "spin": {"net_unpaired_electrons": "0", "about": "No other spin of the crystal's own molecule was calculated."}, "sublimation": [{"change": "Mg(C9H15BN)2, crystal → Mg(C9H15BN)2, gas", "static_energy_kJ_per_mol": {"rev-vdW-DF2": 131.8, "r²SCAN-D4": 115.8, "r²SCAN+rVV10": 135.4, "PBE0-D4": 107.7, "range": "27.7 kJ/mol, 23% of their mean size"}, "enthalpy_at_298_K_kJ_per_mol": {"rev-vdW-DF2": 126.9, "r²SCAN-D4": 110.9, "r²SCAN+rVV10": 130.5, "PBE0-D4": 102.7, "range": "27.8 kJ/mol, 24% of their mean size"}, "entropy_at_298_K_and_1_bar_J_per_mol_K": 253, "zero_point_change_kJ_per_mol": -4.1}], "vapour_pressure_over_the_crystal": {"°C": [25, 100, 150, 200], "log10_Pa": {"r²SCAN-D4": [-1.2, 2.7, 4.5, 5.9], "r²SCAN+rVV10": [-4.7, -0.1, 2.0, 3.7], "PBE0-D4": [0.2, 3.8, 5.5, 6.8]}, "K_at_which_it_is_133_Pa_(1_Torr)": {"rev-vdW-DF2": 414, "r²SCAN-D4": 361, "r²SCAN+rVV10": 426, "PBE0-D4": 334, "range": "92 K, 24% of their mean size"}}, "parts_of_the_first_static_energy_kJ_per_mol": {"parting_the_rigid_molecules_in_rev-vdW-DF2": 134.1, "their_relaxing_in_the_gas_in_rev-vdW-DF2": -2.3, "the_D4_term_of_r²SCAN-D4": 72.9, "the_D4_term_of_PBE0-D4": 116.6}, "in_rev-vdW-DF2": {"mean_bonds_Å": {"measured": {"Mg–B": 2.459, "Mg–C": 2.391}, "relaxed_crystal": {"Mg–B": 2.455, "Mg–C": 2.391}, "gas": {"Mg–B": 2.454, "Mg–C": 2.395}}, "crystal": {"density_g_per_cm3": 1.107, "short_contacts_between_molecules_Å": {"N···H": 2.66, "H···H": 2.21, "C···H": 2.88}, "lowest_optical_modes_at_Γ_cm-1": "29 30 32 35 37 38 50 51 59 62 64 70", "space_group": "P2_1/c", "hall_symbol": "-P 2ybc", "cell_Å_and_degrees": [7.913, 10.7, 12.645, 90.0, 116.116, 90.0], "fractional_sites": "Mg 0.5000 0.5000 0.0000; N 0.5318 0.5243 0.2871; C 0.3677 0.4742 0.2957; C 0.7067 0.4711 0.3739; C 0.8384 0.7388 0.0483; C 0.1348 0.7224 0.8797; C 0.6897 0.6239 0.1619; C 0.3293 0.6168 0.0759; C 0.4881 0.7269 0.9739; C 0.6689 0.6955 0.0633; C 0.3213 0.6882 0.9801; B 0.5182 0.5888 0.1838; H 0.3881 0.4777 0.3880; H 0.3406 0.3750 0.2673; H 0.2415 0.5294 0.2418; H 0.7145 0.4789 0.4633; H 0.7193 0.3702 0.3578; H 0.8285 0.5205 0.3740; H 0.9577 0.6742 0.0905; H 0.8851 0.8312 0.0902; H 0.8064 0.7488 0.9547; H 0.1480 0.7389 0.7977; H 0.0278 0.6495 0.8634; H 0.0806 0.8092 0.9009; H 0.8353 0.5996 0.2224; H 0.1925 0.5855 0.0686; H 0.4782 0.7792 0.8969"}, "gas": {"Mg(C9H15BN)2": {"search": "The learned potential OrbMol-v2 relaxed 32 shaken starts, with any groups turned, and no other isomer tried. DFT relaxed the shape that it has in the crystal's start, and the potential's lowest. The first ended lower, by 1.2 kJ/mol. One ring was then turned halfway to its next atom and it was relaxed again, which lowered it by 0.7 kJ/mol.", "ligand_atoms_at_bonding_distance": "Mg has 2 B and 10 C", "dipole_D": 0.49, "symmetry_within_0.3_Å": {"symmetry_number": 2, "is_chiral": true}, "lowest_modes_cm-1": "9 37 50 55 58 61 72 74 75 84 89 92", "structure_Å": "Mg 0.051 0.196 0.054; N -2.560 0.389 -2.299; N 2.144 -1.980 1.864; C -2.470 1.490 -3.235; C -2.956 -0.847 -2.942; C 1.846 -3.395 1.781; C 2.451 -1.562 3.215; C -1.841 -1.773 2.334; C -0.957 3.142 1.767; C 2.502 2.762 -0.152; C 1.101 -1.054 -3.107; C -2.110 -0.731 0.038; C -1.645 1.775 -0.257; C 2.228 0.455 0.867; C 1.528 -1.496 -0.647; C -1.430 0.676 1.935; C 1.810 0.779 -1.537; C -1.808 -0.583 1.405; C -1.361 1.837 1.122; C 2.180 1.291 -0.266; C 1.501 -0.592 -1.727; B -2.185 0.484 -0.914; B 2.030 -1.075 0.753; H -3.418 1.612 -3.793; H -1.669 1.326 -3.987; H -2.260 2.433 -2.716; H -3.895 -0.709 -3.511; H -2.188 -1.201 -3.661; H -3.123 -1.638 -2.202; H 2.665 -3.994 2.224; H 0.918 -3.654 2.333; H 1.724 -3.711 0.739; H 3.271 -2.172 3.640; H 1.577 -1.679 3.890; H 2.763 -0.512 3.242; H -1.631 -2.709 1.794; H -2.841 -1.870 2.789; H -1.113 -1.672 3.154; H -0.244 2.987 2.591; H -0.509 3.831 1.037; H -1.845 3.640 2.192; H 2.331 3.134 0.869; H 3.564 2.932 -0.394; H 1.906 3.367 -0.853; H 0.610 -0.253 -3.680; H 0.421 -1.918 -3.059; H 1.994 -1.367 -3.674; H -2.330 -1.758 -0.278; H -1.509 2.719 -0.798; H 2.472 0.965 1.806; H 1.211 -2.517 -0.892; H -1.159 0.750 2.991; H 1.738 1.463 -2.386"}}}, "doubts": ["Some of these results are doubtful; see the notes after them."], "notes_on_the_results": {"doubts": ["Free Mg(C9H15BN)2 has 1 mode under 15 cm⁻¹ in size. Unless it's only a group's turning, such a mode swings too far in the harmonic model, and each may overstate the pressure two to four times."]}, "run_times": ["r²SCAN single point on a molecule, to choose its spin, in VASP (53 atoms): 66 s on 16 vCPUs (Intel Xeon).", "rev-vdW-DF2 relaxation of a crystal and its cell in VASP (106 atoms): 538 s on 16 vCPUs (Intel Xeon).", "rev-vdW-DF2 force constants of a crystal by finite differences in VASP, 4 runs (212 atoms): 1,925 to 2,699 s each on 32 vCPUs (AMD EPYC, Intel Xeon).", "phonons and free energies from the force constants, in Phonopy (106 atoms): 4 s on 4 vCPUs (Intel Xeon).", "single points on a crystal, up to r²SCAN+rVV10, in VASP (106 atoms): 290 s on 16 vCPUs (Intel Xeon).", "single points on a crystal, up to PBE0, in VASP (106 atoms): 1,353 s on 16 vCPUs (AMD EPYC).", "rev-vdW-DF2 single point on a molecule in its crystal's shape, in VASP (53 atoms): 162 s on 16 vCPUs (Intel Xeon).", "a search of a molecule's shapes, with the learned potential OrbMol-v2 (53 atoms): 460 s on 8 vCPUs (AMD EPYC).", "rev-vdW-DF2 relaxation of a molecule in VASP, 3 runs (53 atoms): 1,238 to 2,333 s each on 16 vCPUs (AMD EPYC, Intel Xeon).", "rev-vdW-DF2 force constants of a molecule by finite differences in VASP, 5 runs (53 atoms): 1,739 to 2,635 s each on 16 vCPUs (AMD EPYC, Intel Xeon).", "single points on a molecule, up to r²SCAN+rVV10, in VASP (53 atoms): 492 s on 16 vCPUs (AMD EPYC).", "single points on a molecule, up to PBE0, in VASP (53 atoms): 229 s on 16 vCPUs (AMD EPYC)."]}